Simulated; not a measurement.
{"formula": "Ba2CeNbO6", "space_group": "C2/m", "property": "Bader charges", "method": {"name": "r²SCAN+U (U = 1 eV on Ce), with Bader's analysis of the density", "program": "our DFT code", "known_error": "In our tests on over 100 crystals, our DFT code's and VASP's mean charges of an element differed by 0.01 e in the median, and by about 0.3 e at most, in perchlorates, where our DFT code's match a calculation with all the electrons."}, "notes": ["A Bader charge is not an oxidation state: in a salt it's usually smaller, and in an alloy it also counts how the atoms share the space.", "Our own script averages the atoms' charges, and gives any maximum of the density on a bond between two like atoms of a non-metal or metalloid to those atoms.", "The remaining notes are on the crystal's structure and ground state.", "In our tests on UO₂, CeO₂ and CeF₃, the gap in r²SCAN+U was about 1 to 3 eV too narrow (against the measured gaps in Chen and Kaltsoyannis, J. Phys. Chem. C 126, 11426, 2022; Lukens et al., Chemical Science, 2023; and Itoh et al., Journal of Luminescence, 2009).", "r²SCAN+U can choose the wrong magnetic order, or give one to a crystal that really has none."], "caution": "The crystal's structure or ground state is in some doubt; see the notes after the results.", "values": {"mean_charges_e": {"Ba": 1.58, "Ce": 2.08, "Nb": 2.87, "O": -1.35}, "mean_basin_volumes_Å3": {"Ba": 23.6, "Ce": 17.1, "Nb": 8.9, "O": 14.5}}, "structure": {"cell": {"a": 10.5, "b": 6.072, "c": 6.138, "beta": 125.25}, "sites": [["Ba", "4i", 0.2484, 0, 0.7428], ["Ce", "2a", 0, 0, 0], ["Nb", "2d", 0, 0.5, 0.5], ["O", "4i", 0.2718, 0, 0.2048], ["O", "8j", 0.0365, 0.268, 0.3096]], "relaxed_in": "r²SCAN+U (U = 1 eV on Ce)", "starting_structure": "a calculated one from the Materials Project"}, "ground_state": {"method": "r²SCAN+U", "program": "our DFT code", "energy_above_hull_meV_per_atom": 0, "magnetic_order": "ferromagnetic", "kind_of_order_is_decided_in_this_method": false}, "notes_on_the_results": {"notes": ["The remaining notes are on the crystal's structure and ground state.", "The magnetic order is undecided, since the lowest states are too close to rank with confidence."]}, "run_times": {"this_property": ["Our DFT code, r²SCAN+U single point with Bader charges (10 atoms, 6×6×6 k-mesh, spin-polarised): 24 s on 16 vCPUs (AMD EPYC)."]}}